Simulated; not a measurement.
{"formula": "Zn3GeF8", "space_group": "Cm", "property": "electric field gradients and quadrupole couplings", "method": {"name": "r²SCAN", "program": "dft", "known_error": "In our tests on 74 crystals, 83 quadrupole couplings of various elements lay typically 10% from the measured ones, and within 25% four times in five, though small ones can be far off."}, "notes": ["The gradients are for atoms at rest. Vzz is the tensor's principal value of largest size. A coupling is the size of eQVzz/h, for the isotope's tabulated quadrupole moment Q (Stone, IAEA, INDC(NDS)-0833, 2021). A site's number counts its element's sites in the structure's order.", "The remaining notes are on the crystal's structure and ground state.", "The gap of a halide in r²SCAN is typically 25 to 35% too narrow, by our tests."], "caution": "Some of these results are doubtful; see the notes after them.", "values": {"sites": {"Zn1": {"Vzz_1e21_V_per_m2": -3.56, "asymmetry": 0.83, "Vzz_axis": "towards a neighbouring F", "isotope": "67Zn", "quadrupole_coupling_size_MHz": 10.5, "highest_NQR_line_MHz": 2.86}, "Zn2": {"Vzz_1e21_V_per_m2": -6.16, "asymmetry": 0.55, "Vzz_axis": "towards a neighbouring F", "isotope": "67Zn", "quadrupole_coupling_size_MHz": 18.2, "highest_NQR_line_MHz": 5.18}, "Zn3": {"Vzz_1e21_V_per_m2": 2.03, "asymmetry": 0.87, "Vzz_axis": "along b", "isotope": "67Zn", "quadrupole_coupling_size_MHz": 5.99, "highest_NQR_line_MHz": 1.62}, "Ge": {"Vzz_1e21_V_per_m2": -17.8, "asymmetry": 0.14, "isotope": "73Ge", "quadrupole_coupling_size_MHz": 84.5, "highest_NQR_line_MHz": 14.1}, "F1": {"Vzz_1e21_V_per_m2": 11.0, "asymmetry": 0.39}, "F2": {"Vzz_1e21_V_per_m2": 10.7, "asymmetry": 0.38}, "F3": {"Vzz_1e21_V_per_m2": 10.9, "asymmetry": 0.33}, "F4": {"Vzz_1e21_V_per_m2": 14.7, "asymmetry": 0.06}, "F5": {"Vzz_1e21_V_per_m2": -7.81, "asymmetry": 0.92}, "F6": {"Vzz_1e21_V_per_m2": -8.44, "asymmetry": 0.36}, "F7": {"Vzz_1e21_V_per_m2": -8.12, "asymmetry": 0.3}, "F8": {"Vzz_1e21_V_per_m2": -8.13, "asymmetry": 0.3}}}, "structure": {"cell": {"a": 11.859, "b": 4.043, "c": 8.553, "beta": 116.78}, "sites": [["Zn", "2a", 0, 0, 0], ["Zn", "2a", 0.0907, 0, 0.4676], ["Zn", "2a", 0.2743, 0, 0.9261], ["Ge", "2a", 0.3608, 0, 0.4214], ["F", "2a", 0.0947, 0, 0.87], ["F", "2a", 0.1039, 0, 0.2546], ["F", "2a", 0.2372, 0, 0.6773], ["F", "2a", 0.3198, 0, 0.1887], ["F", "2a", 0.4666, 0, 0.9897], ["F", "2a", 0.5437, 0, 0.4758], ["F", "2a", 0.8172, 0, 0.9472], ["F", "2a", 0.9073, 0, 0.4063]], "relaxed_in": "r²SCAN", "starting_structure": "a calculated one from the Alexandria database"}, "ground_state": {"method": "r²SCAN", "program": "dft", "energy_above_hull_meV_per_atom": 109, "magnetic_order": "none"}, "notes_on_the_results": {"notes": ["Where the asymmetry is near 1, Vzz's sign and axis say little."]}, "run_times": {"this_property": ["r²SCAN single point with electric field gradients (12 atoms, 240 k-points): 27 s on 4 vCPUs (AMD EPYC)."]}}